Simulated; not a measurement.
{"formula": "FePd5Pt6", "space_group": "Immm", "property": "Bader charges", "method": {"name": "r²SCAN, with Bader's analysis of the density", "program": "our DFT code", "known_error": "In our tests on over 100 crystals, our DFT code's and VASP's mean charges of an element differed by 0.01 e in the median, and by about 0.3 e at most, in perchlorates, where our DFT code's match a calculation with all the electrons."}, "notes": ["Sites are numbered by element in the order of the structure's list, and are given only where an element's atoms differ by 0.05 e or more.", "A Bader charge is not an oxidation state: in a salt it's usually smaller, and in an alloy it also counts how the atoms share the space.", "Our own script averages the atoms' charges, and gives any maximum of the density on a bond between two like atoms of a non-metal or metalloid to those atoms.", "Electrons between the atoms, as in an electride, count as an atom's unless the density has a maximum there.", "The values leave out spin–orbit coupling.", "The remaining notes are on the crystal's structure and ground state.", "r²SCAN puts the magnetic metals Cr, Fe and Co too low in energy beside many of their compounds, so one that has been made can seem unstable, most of all where that element is among its competing phases.", "r²SCAN can give a metal moments that are too large, or that the real one lacks, and can choose the wrong order."], "structure": {"cell": {"a": 3.885, "b": 7.864, "c": 11.715}, "sites": [["Fe", "2a", 0, 0, 0], ["Pd", "2d", 0.5, 0, 0.5], ["Pd", "4i", 0, 0, 0.3365], ["Pd", "4j", 0.5, 0, 0.165], ["Pt", "4h", 0, 0.2595, 0.5], ["Pt", "8l", 0, 0.2454, 0.1651]], "relaxed_in": "r²SCAN", "starting_structure": "a calculated one from the Alexandria database"}, "values": {"mean_charges_e": {"Fe": 1.02, "Pd": 0.09, "Pt": -0.24}, "charges_of_unlike_sites_e": {"Pd1": 0.12, "Pd2": 0.12, "Pd3": 0.04}, "mean_basin_volumes_Å3": {"Fe": 9.7, "Pd": 14.0, "Pt": 16.5}}, "ground_state": {"method": "r²SCAN", "program": "our DFT code", "energy_above_hull_meV_per_atom": 7, "magnetic_order": "ferromagnetic"}, "run_times": {"this_property": ["Our DFT code, r²SCAN single point with Bader charges (12 atoms, 640 k-points, spin-polarised): 1.7 min on 16 vCPUs (Intel Xeon)."]}}